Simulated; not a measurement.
{"material": "Au(001) on Sc-ended ScB₂(0001) (aluminium diboride structure)", "family": "metal films on borides", "design": {"metal": "Au(001)", "substrate": "ScB2(0001):Sc"}, "interface": "Au(001) on Sc-ended ScB₂(0001) (aluminium diboride structure)", "metal_structure": "fcc", "model": "A clean film on a clean face, at 0 K. It is strained to a common cell with at least six of its atoms to a layer, and never to a smaller one or a multiple of that, even where the two lattices match, so it usually meets the face at many different sites. The work of adhesion is the work to part them, or twice the metal's surface energy if that is less. The contact angle follows from it by the Young–Dupré equation.", "method": "r²SCAN+rVV10 with PAW at 450 eV, in the DFT code. The learned potential PET-MAD searched for the face's reconstruction and the film's placing, and DFT relaxed the lowest that it found, with the ceramic's lower half held and the film's outer layers rigid. There is no dipole correction. Each material's crystal and surface energy, and an insulator's band edges, were calculated once beforehand, and aren't among this design's timed runs.", "check_against_measurements": {"summary": "The work of adhesion was compared with published wetting, mostly read at second hand (Samsonov 1973, Passerone 2006 and 2007, and others). Nearly all is of liquid drops, whose works were divided by 0.78, the median ratio of the liquids' measured tensions to the calculated surface energies. On 18 pairs, changes were 1.21 J/m² off, against 1.36 for predicting none. All 18 were calculated to wet fully, though 13 were measured at over 90°, perhaps on oxidised faces. Each value is then twice the metal's surface energy, whatever the substrate. With one disputed pair, Cu on TiB₂, the method is no better than predicting no change. The height is unchecked. Those pairs are all on TiB₂, ZrB₂ and HfB₂, so the other borides are unchecked, as are films of Sb, Bi and compounds.", "properties": {"work of adhesion": {"bar": "missed, with an error in a change of 1.21 J/m² where at most 0.45 was allowed, and 55% of signs right where 80% were needed", "least_change_taken_as_resolved": "1.3 J/m²"}}}, "known_limit": "The work to part is the strained film's, while the metal's surface energy is the unstrained one. The contact angle, the cap on the work of adhesion and any interface energy therefore mix the two, and may be biased where the strain changes the film's area by over 5%, as it does in this cell. The size of that bias wasn't calculated.", "warnings": ["This face's ending names its highest atoms, or an ionic crystal's highest cation, which needn't make up its whole outer plane."], "work_of_adhesion_J_per_m2": 2.79, "work_to_part_J_per_m2": 4.02, "work_to_part_before_sides_relax_J_per_m2": 4.11, "work_to_part_by_PET_MAD_J_per_m2": 3.5, "given_back_as_sides_relax_J_per_m2": {"film": 0.05, "ceramic": 0.04}, "contact_angle_degrees": 0, "metal_surface_energy_J_per_m2": 1.39, "ceramic_surface_energy_mean_of_both_faces_J_per_m2": 3.67, "first_layer_above_highest_ceramic_atom_angstrom": 2.25, "first_layer_to_nearest_ceramic_atom": {"Au–B": {"least_angstrom": 4.01, "mean_angstrom": 4.04, "film_atoms": 10, "film_atoms_near_the_least": 10, "near_means_within_angstrom": 0.35}, "Au–Sc": {"least_angstrom": 2.73, "mean_angstrom": 2.75, "film_atoms": 10, "film_atoms_near_the_least": 10, "near_means_within_angstrom": 0.35}}, "in_the_top_angstrom_of_a_cell_of_the_bare_face": "1 Sc", "area_angstrom2": 76.8, "film_principal_strains": [-0.0255, -0.0623], "angle_as_laid_between_film_shortest_in_plane_bond_and_face_shortest_repeat_degrees": 0.0, "k_mesh": [5, 2, 1], "crystals": ["ScB₂ is indexed in P6/mmm, with a = 3.139 Å, c = 3.518 Å, as DFT relaxed it. It started from the Crystallography Open Database's entry 1510831, which PET-MAD relaxed first."], "structure_relaxed_by_PET_MAD": {"cell_angstrom": [[0.0, 5.438, 0.0], [-14.127, 2.719, 0.0], [0.0, 0.0, 28.643]], "elements": ["B", "B", "B", "B", "B", "B", "B", "B", "B", "B", "B", "B", "B", "B", "B", "B", "B", "B", "Sc", "Sc", "Sc", "Sc", "Sc", "Sc", "Sc", "Sc", "Sc", "B", "B", "B", "B", "B", "B", "B", "B", "B", "B", "B", "B", "B", "B", "B", "B", "B", "B", "Sc", "Sc", "Sc", "Sc", "Sc", "Sc", "Sc", "Sc", "Sc", "B", "B", "B", "B", "B", "B", "B", "B", "B", "B", "B", "B", "B", "B", "B", "B", "B", "B", "Sc", "Sc", "Sc", "Sc", "Sc", "Sc", "Sc", "Sc", "Sc", "Au", "Au", "Au", "Au", "Au", "Au", "Au", "Au", "Au", "Au", "Au", "Au", "Au", "Au", "Au", "Au", "Au", "Au", "Au", "Au", "Au", "Au", "Au", "Au", "Au", "Au", "Au", "Au", "Au", "Au", "Au", "Au", "Au", "Au", "Au", "Au", "Au", "Au", "Au", "Au"], "positions_angstrom": [[-10.992, 4.531, 5.5], [-12.562, 7.249, 5.5], [-7.852, 4.531, 5.5], [-9.422, 7.249, 5.5], [-4.713, 4.531, 5.5], [-6.283, 1.812, 5.5], [-0.004, 1.812, 5.5], [-1.574, 4.531, 5.5], [-3.143, 1.812, 5.5], [-9.419, 3.622, 5.5], [-10.988, 6.34, 5.5], [-6.279, 3.622, 5.5], [-7.849, 6.34, 5.5], [-3.14, 3.622, 5.5], [-4.71, 6.34, 5.5], [-12.558, 3.622, 5.5], [-0.0, 3.622, 5.5], [-1.57, 0.903, 5.5], [-10.99, 2.717, 7.097], [-12.559, 5.436, 7.097], [-7.85, 2.717, 7.097], [-9.42, 5.436, 7.097], [-4.711, 2.717, 7.097], [-6.28, 5.436, 7.097], [-0.002, 5.436, 7.097], [-1.571, 2.717, 7.097], [-3.141, 5.436, 7.097], [-10.988, 4.531, 8.917], [-12.558, 7.25, 8.917], [-7.849, 4.531, 8.917], [-9.418, 1.812, 8.917], [-4.709, 4.531, 8.917], [-6.279, 1.812, 8.917], [0.0, 1.812, 8.917], [-1.57, 4.531, 8.917], [-3.139, 1.812, 8.917], [-9.418, 3.625, 8.917], [-10.988, 6.344, 8.917], [-6.279, 3.625, 8.917], [-7.849, 6.344, 8.917], [-3.139, 3.625, 8.917], [-4.709, 0.906, 8.917], [-12.558, 3.625, 8.917], [-0.0, 3.625, 8.917], [-1.57, 0.906, 8.917], [-10.989, 2.722, 10.673], [-12.559, 5.441, 10.672], [-7.849, 2.722, 10.673], [-9.419, 5.441, 10.671], [-4.709, 2.722, 10.673], [-6.279, 5.441, 10.671], [-0.001, 0.003, 10.673], [-1.57, 2.722, 10.674], [-3.139, 5.441, 10.672], [-10.982, 4.537, 12.464], [-12.569, 7.249, 12.464], [-7.848, 4.539, 12.464], [-9.426, 7.245, 12.466], [-4.713, 4.539, 12.465], [-6.279, 1.806, 12.466], [-14.117, 4.532, 12.465], [-1.579, 4.536, 12.467], [-3.132, 1.809, 12.466], [-9.424, 3.632, 12.466], [-10.98, 6.34, 12.464], [-6.278, 3.633, 12.466], [-7.846, 6.338, 12.464], [-3.13, 3.631, 12.467], [-4.712, 0.9, 12.465], [-12.568, 3.628, 12.464], [0.012, 3.627, 12.465], [-1.578, 0.904, 12.467], [-11.036, 2.724, 14.145], [-12.49, 5.442, 14.21], [-7.864, 2.723, 14.124], [-9.378, 5.442, 14.244], [-4.684, 2.723, 14.126], [-6.282, 5.442, 14.252], [-0.06, 0.005, 14.194], [-1.51, 2.723, 14.161], [-3.184, 5.442, 14.238], [-10.558, 6.789, 16.493], [-10.55, 9.524, 16.497], [-13.374, 9.515, 16.509], [-16.201, 9.508, 16.501], [-19.029, 9.505, 16.487], [-21.857, 9.505, 16.486], [-13.387, 6.794, 16.507], [-16.212, 6.803, 16.504], [-19.034, 12.249, 16.49], [-21.855, 12.25, 16.49], [-9.14, 5.432, 18.846], [-9.141, 8.15, 18.815], [-11.966, 8.149, 18.83], [-14.795, 8.149, 18.844], [-17.623, 8.15, 18.847], [-20.445, 8.151, 18.848], [-11.966, 10.868, 18.843], [-14.796, 10.867, 18.835], [-17.623, 10.868, 18.819], [-20.446, 10.869, 18.809], [-10.555, 6.79, 21.093], [-10.555, 9.509, 21.093], [-13.381, 9.509, 21.093], [-16.206, 9.509, 21.093], [-19.032, 9.509, 21.093], [-21.857, 9.509, 21.093], [-13.381, 6.79, 21.093], [-16.206, 6.79, 21.093], [-19.032, 12.228, 21.093], [-21.857, 12.228, 21.093], [-9.143, 5.43, 23.143], [-9.143, 8.149, 23.143], [-11.968, 8.149, 23.143], [-14.794, 8.149, 23.143], [-17.619, 8.149, 23.143], [-20.444, 8.149, 23.143], [-11.968, 10.868, 23.143], [-14.794, 10.868, 23.143], [-17.619, 10.868, 23.143], [-20.444, 10.868, 23.143]]}, "structure_relaxed_by_DFT": {"cell_angstrom": [[0.0, 5.438, 0.0], [-14.127, 2.719, 0.0], [0.0, 0.0, 28.643]], "elements": ["B", "B", "B", "B", "B", "B", "B", "B", "B", "B", "B", "B", "B", "B", "B", "B", "B", "B", "Sc", "Sc", "Sc", "Sc", "Sc", "Sc", "Sc", "Sc", "Sc", "B", "B", "B", "B", "B", "B", "B", "B", "B", "B", "B", "B", "B", "B", "B", "B", "B", "B", "Sc", "Sc", "Sc", "Sc", "Sc", "Sc", "Sc", "Sc", "Sc", "B", "B", "B", "B", "B", "B", "B", "B", "B", "B", "B", "B", "B", "B", "B", "B", "B", "B", "Sc", "Sc", "Sc", "Sc", "Sc", "Sc", "Sc", "Sc", "Sc", "Au", "Au", "Au", "Au", "Au", "Au", "Au", "Au", "Au", "Au", "Au", "Au", "Au", "Au", "Au", "Au", "Au", "Au", "Au", "Au", "Au", "Au", "Au", "Au", "Au", "Au", "Au", "Au", "Au", "Au", "Au", "Au", "Au", "Au", "Au", "Au", "Au", "Au", "Au", "Au"], "positions_angstrom": [[-10.992, 4.531, 5.5], [-12.562, 7.249, 5.5], [-7.852, 4.531, 5.5], [-9.422, 7.249, 5.5], [-4.713, 4.531, 5.5], [-6.283, 1.812, 5.5], [-0.004, 1.812, 5.5], [-1.574, 4.531, 5.5], [-3.143, 1.812, 5.5], [-9.419, 3.622, 5.5], [-10.988, 6.34, 5.5], [-6.279, 3.622, 5.5], [-7.849, 6.34, 5.5], [-3.14, 3.622, 5.5], [-4.71, 6.34, 5.5], [-12.558, 3.622, 5.5], [-0.0, 3.622, 5.5], [-1.57, 0.903, 5.5], [-10.99, 2.717, 7.097], [-12.559, 5.436, 7.097], [-7.85, 2.717, 7.097], [-9.42, 5.436, 7.097], [-4.711, 2.717, 7.097], [-6.28, 5.436, 7.097], [-0.002, 5.436, 7.097], [-1.571, 2.717, 7.097], [-3.141, 5.436, 7.097], [-10.988, 4.531, 8.917], [-12.558, 7.25, 8.917], [-7.849, 4.531, 8.917], [-9.418, 1.812, 8.917], [-4.709, 4.531, 8.917], [-6.279, 1.812, 8.917], [0.0, 1.812, 8.917], [-1.57, 4.531, 8.917], [-3.139, 1.812, 8.917], [-9.418, 3.625, 8.917], [-10.988, 6.344, 8.917], [-6.279, 3.625, 8.917], [-7.849, 6.344, 8.917], [-3.139, 3.625, 8.917], [-4.709, 0.906, 8.917], [-12.558, 3.625, 8.917], [0.0, 3.625, 8.917], [-1.57, 0.906, 8.917], [-10.989, 2.717, 10.652], [-12.559, 5.436, 10.65], [-7.849, 2.717, 10.652], [-9.42, 5.436, 10.648], [-4.71, 2.717, 10.652], [-6.28, 5.436, 10.647], [-0.0, -0.001, 10.651], [-1.571, 2.717, 10.652], [-3.14, 5.436, 10.649], [-10.984, 4.532, 12.44], [-12.566, 7.246, 12.444], [-7.848, 4.535, 12.438], [-9.424, 7.243, 12.445], [-4.713, 4.535, 12.438], [-6.28, 1.804, 12.445], [-14.122, 4.528, 12.443], [-1.577, 4.531, 12.44], [-3.136, 1.806, 12.445], [-9.425, 3.628, 12.445], [-10.985, 6.338, 12.44], [-6.28, 3.629, 12.445], [-7.849, 6.335, 12.438], [-3.136, 3.627, 12.445], [-4.714, 0.898, 12.438], [-12.567, 3.624, 12.444], [0.005, 3.624, 12.443], [-1.577, 0.901, 12.44], [-11.032, 2.716, 14.095], [-12.504, 5.435, 14.142], [-7.864, 2.716, 14.071], [-9.386, 5.435, 14.168], [-4.692, 2.716, 14.074], [-6.286, 5.435, 14.176], [-0.059, -0.003, 14.134], [-1.525, 2.716, 14.102], [-3.183, 5.434, 14.164], [-10.562, 6.785, 16.431], [-10.566, 9.522, 16.432], [-13.383, 9.514, 16.438], [-16.197, 9.502, 16.432], [-19.022, 9.497, 16.425], [-21.858, 9.498, 16.425], [-13.381, 6.793, 16.438], [-16.2, 6.799, 16.432], [-19.028, 12.242, 16.426], [-21.864, 12.244, 16.425], [-9.14, 5.43, 18.764], [-9.147, 8.148, 18.703], [-11.975, 8.148, 18.726], [-14.802, 8.148, 18.749], [-17.625, 8.147, 18.762], [-20.446, 8.148, 18.766], [-11.963, 10.867, 18.753], [-14.788, 10.867, 18.732], [-17.615, 10.867, 18.708], [-20.445, 10.867, 18.696], [-10.556, 6.791, 20.943], [-10.556, 9.51, 20.943], [-13.382, 9.51, 20.943], [-16.207, 9.51, 20.943], [-19.032, 9.51, 20.943], [-21.858, 9.51, 20.943], [-13.382, 6.791, 20.943], [-16.207, 6.791, 20.943], [-19.032, 12.228, 20.943], [-21.858, 12.228, 20.943], [-9.143, 5.431, 22.993], [-9.143, 8.15, 22.993], [-11.969, 8.15, 22.993], [-14.794, 8.15, 22.993], [-17.62, 8.15, 22.993], [-20.445, 8.15, 22.993], [-11.969, 10.869, 22.993], [-14.794, 10.869, 22.993], [-17.62, 10.869, 22.993], [-20.445, 10.869, 22.993]]}, "work_of_adhesion_is_capped": "The calculated work to part is larger than the metal's own work of cohesion, so the work of adhesion is the latter. The work to part is the interface's, and a margin of under about 0.1 J/m² doesn't settle which would break first.", "run_times": ["search of a film's placings with PET-MAD (121 atoms): 61 s on 16 vCPUs (Intel Xeon).", "r²SCAN+rVV10 relaxation of a slab, 5 runs (40 to 121 atoms): 57 to 431 s each on 16 vCPUs (Intel Xeon)."]}